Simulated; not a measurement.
{"formula": "Na3Ce2NpS6", "space_group": "C2/m", "property": "electric field gradients and quadrupole couplings", "method": {"name": "r²SCAN", "program": "dft", "known_error": "In our tests on 74 crystals, none a known magnet or with a U, 83 quadrupole couplings lay typically 10% from the measured ones, but small ones can be far off, and in four salts with nearly degenerate d orbitals Fe's Mössbauer splittings were mostly 1.6 to 3 times too large."}, "notes": ["The gradients are for atoms at rest. Vzz is the tensor's principal value of largest size. A coupling is the size of eQVzz/h, for the isotope's tabulated quadrupole moment Q (Stone, IAEA, INDC(NDS)-0833, 2021). A site's number counts its element's sites in the structure's order.", "Spin–orbit coupling is left out, which can move the gradients at and beside Ce and Np. In our tests it moved some heavy elements' by next to nothing, and Bi's in Bi₂Se₃ by over half.", "The gradients are those of the magnetic state, whose order, uneven filling of the orbitals or slight distortion can give a site a gradient or an asymmetry that the structure's symmetry forbids. Where it makes a site's atoms differ, the largest is given. An NQR line leaves out the hyperfine field of that order, which would split it.", "The remaining notes are on the crystal's structure and ground state.", "r²SCAN leaves the 4f electron of trivalent Ce at the Fermi level, which can make an insulator a metal. A partly filled 4f shell has several states in r²SCAN, and a calculation can end in one that is up to 0.1 eV per atom above the lowest.", "A partly filled 5f shell has several states in r²SCAN, and a calculation can end in one that is up to 0.1 eV per atom above the lowest, with another gap and another ranking of the magnetic orders.", "The ground state's moments on neptunium are the spins alone, without the orbital moments that spin–orbit coupling brings. The real moments on neptunium, and their order, may be quite different, or they may vanish.", "r²SCAN puts the filled 5f levels of neptunium too high and the empty ones too low, so the real gap may be much wider than r²SCAN's.", "r²SCAN can choose the wrong magnetic order, or give one to a crystal that really has none."], "caution": "The crystal's structure or ground state is in some doubt; see the notes after the results.", "values": {"sites": {"Na1": {"Vzz_1e21_V_per_m2": 0.132, "asymmetry": 0.48, "Vzz_axis": "towards a neighbouring S", "isotope": "23Na", "quadrupole_coupling_size_MHz": 0.332, "highest_NQR_line_MHz": 0.172}, "Na2": {"Vzz_1e21_V_per_m2": -0.074, "asymmetry": 0.12, "Vzz_axis": "at 15° to its shortest bond (to S)", "isotope": "23Na", "quadrupole_coupling_size_MHz": 0.185, "highest_NQR_line_MHz": 0.093}, "Ce": {"Vzz_1e21_V_per_m2": null}, "Np": {"Vzz_1e21_V_per_m2": null}, "S1": {"Vzz_1e21_V_per_m2": 0.41, "asymmetry": 0.34, "isotope": "33S", "quadrupole_coupling_size_MHz": 0.689, "highest_NQR_line_MHz": 0.351}, "S2": {"Vzz_1e21_V_per_m2": 0.43, "asymmetry": 0.41, "isotope": "33S", "quadrupole_coupling_size_MHz": 0.721, "highest_NQR_line_MHz": 0.371}}}, "structure": {"cell": {"a": 7.186, "b": 12.447, "c": 7.03, "beta": 109.92}, "sites": [["Na", "2a", 0, 0, 0], ["Na", "4g", 0, 0.3334, 0], ["Ce", "4h", 0, 0.1667, 0.5], ["Np", "2d", 0, 0.5, 0.5], ["S", "4i", 0.2482, 0, 0.7334], ["S", "8j", 0.2429, 0.3352, 0.7344]], "relaxed_in": "r²SCAN", "starting_structure": "a calculated one from the Alexandria database"}, "ground_state": {"method": "r²SCAN", "program": "dft", "energy_above_hull_meV_per_atom": 0, "magnetic_order": "ferromagnetic", "kind_of_order_is_decided_in_this_method": false}, "notes_on_the_results": {"notes": ["In 10²¹ V/m², Vzz comes out as +4.18 (asymmetry 0.03) at Ce and +14.2 (asymmetry 0.05) at Np. That isn't given as a value, since the f shell may be partly filled, and this calculation can't be relied on for which of its orbitals are filled.", "The remaining notes are on the crystal's structure and ground state.", "The magnetic order is undecided, since the states that were compared may fill their orbitals differently."]}, "run_times": {"this_property": ["r²SCAN single point with electric field gradients (12 atoms, 135 k-points, spin-polarised): 1.7 min on 16 vCPUs (Intel Xeon)."]}}